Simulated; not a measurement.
{"formula": "Th2AuSi3", "space_group": "P-6m2", "property": "electric field gradients and quadrupole couplings", "method": {"name": "r²SCAN", "program": "dft", "known_error": "These runs use's own PAW data, which differ from the ground state's."}, "notes": ["The gradients are for atoms at rest. Vzz is the tensor's principal value of largest size. A coupling is the size of eQVzz/h, for the isotope's tabulated quadrupole moment Q (Stone, IAEA, INDC(NDS)-0833, 2021). A site's number counts its element's sites in the structure's order.", "Spin–orbit coupling is left out, which can move the gradients at and beside Th and Au. In our tests it moved some heavy elements' by next to nothing, and Bi's in Bi₂Se₃ by over half.", "We haven't compared a gradient at Th with measurement, so the known error doesn't cover it."], "caution": "Some of these results are doubtful; see the notes after them.", "structure": {"cell": {"a": 4.233, "c": 8.232}, "sites": [["Th", "2g", 0, 0, 0.2622], ["Au", "1c", "1/3", "2/3", 0], ["Si", "1d", "1/3", "2/3", 0.5], ["Si", "1e", "2/3", "1/3", 0], ["Si", "1f", "2/3", "1/3", 0.5]], "relaxed_in": "r²SCAN", "starting_structure": "a guess, made by putting other elements into another crystal's structure, and relaxing or resizing it with learned potentials"}, "values": {"sites": {"Th": {"Vzz_1e21_V_per_m2": -5.08, "asymmetry": 0.0, "isotope": "229Th", "quadrupole_coupling_size_MHz": 382, "highest_NQR_line_MHz": 115}, "Au": {"Vzz_1e21_V_per_m2": 29.4, "asymmetry": 0.0, "Vzz_axis": "along c", "isotope": "197Au", "quadrupole_coupling_size_MHz": 389, "highest_NQR_line_MHz": 195}, "Si1": {"Vzz_1e21_V_per_m2": -3.76, "asymmetry": 0.0}, "Si2": {"Vzz_1e21_V_per_m2": -0.08, "asymmetry": 0.0}, "Si3": {"Vzz_1e21_V_per_m2": -3.35, "asymmetry": 0.0}}}, "ground_state": {"method": "r²SCAN", "program": "dft", "energy_above_hull_meV_per_atom": 0, "magnetic_order": "none"}, "notes_on_the_results": {"notes": ["By Löwdin's projections in the DFT code, Au's d orbitals hold 9.46 electrons, and dxy + dx²−y² − (dxz + dyz)/2 − dz² is −0.06, with z along the axis of Vzz. These counts move charge from anions to cations, so they compare only between sites with like neighbours, and to about 0.03 electron. A positive imbalance makes Vzz more positive, but uneven p orbitals, which aren't counted, often outweigh it.", "The gradient at Au is less sure than the known error says. Those of linear gold(I) were 11 to 38% too small, and those of square-planar gold(III) up to 1.9 mm/s off, most of all where the measured one is near zero.", "At Th, Si1, Si2 and Si3, a coarser mesh of k-points may change the gradient by up to a quarter, or by 0.04 × 10²¹ V/m² where it is small."]}, "run_times": {"this_property": ["r²SCAN single point with electric field gradients (6 atoms, 3,610 k-points): 2.0 min on 4 vCPUs (Intel Xeon).", "r²SCAN single point with electric field gradients on a coarser k-mesh as a check (6 atoms, 1,800 k-points): 87 s on 4 vCPUs (Intel Xeon).", "r²SCAN single point (6 atoms, 864 k-points): 7 s on 4 vCPUs (AMD EPYC).", "Together these used 14 vCPU-minutes."]}}